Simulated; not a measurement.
{"film": "Ni2Al3", "face": "Ni₂Al₃(10-11)", "precursor": "Ni(CH2CHCH2)2", "co_reactants": ["Al(CH3)3"], "about": "A calculated cycle of thermal atomic layer deposition (ALD), in growth on one face of the film itself, so it says nothing of nucleation on another material. Its values are calculated, and use a measurement only where they say so. The precursor and the process may never have been tried, and volatility wasn't calculated. * marks an adsorbed species, (g) a gas and (s) a solid. Formulas show which atoms are joined, and no multiple bonds.", "caveat": "In rev-vdW-DF2's tests of this slab with Cl, CO and an adatom, a finer k-mesh than the energies' moved an energy of adsorption by up to 0.01 eV (0.9%), a wider cell (where the site was the same) by 0.01 eV (0.9%), and more held layers by 0.04 eV (2.9%), where the percentages are of those energies' mean size.", "series": ["Thermal ALD on Ni₂Al₃(10-11) with Al(CH3)3, in which the metal's precursor changes", "Thermal ALD on Ni₂Al₃(10-11) from Ni(CH2CHCH2)2, in which the co-reactant changes", "Thermal ALD from Ni(CH2CHCH2)2 and Al(CH3)3, in which the film or its face changes"], "conditions": "Ni(CH2CHCH2)2 at 10 Pa for 2 s, then Al(CH3)3 at 100 Pa for 10 s, each followed by 5 s in vacuum. Single Al(CH3)3 units are in equilibrium with larger molecules, which are taken to land as such units with no barrier.", "method": {"slab": "The slab was cut from the crystal at rev-vdW-DF2's lattice (a = 4.023, c = 4.895 Å), and is 8.5 Å thick, with its lowest 56% of atoms held and Al outermost. In rev-vdW-DF2 it had the lowest surface energy of 27 endings of 9 low-index faces that aren't polar, each in its smallest cell, at chemical potentials midway between those of the film's equilibria with its two neighbouring solids.", "dft": "Plane-wave PAW DFT in our DFT code. Each adsorbed fragment and each step was calculated alone on a slab about 11 to 14 Å wide. Learned potentials proposed poses and paths, and rev-vdW-DF2 gave the structures and the adsorbates' harmonic vibrations. r²SCAN+rVV10, optB88-vdW and RPBE are single points on those. optB88-vdW is close kin to rev-vdW-DF2, so their agreement shows little. RPBE has no dispersion, and can leave a molecule unbound on those structures, which acts as a false barrier to its landing, so its kinetics means little for bulky precursors.", "network": "The steps were listed by rule: the loss of each ligand, the scissions of small fragments, chosen transfers of H and of ligands, and the ways to volatile products. A step outside that list may be faster. A metal complex or silane that any of our cycles doses is taken only in the pose in which it lands, even where a step makes it on the face. Some have a form that is lower by 0.2 to about 2 eV, so such a step can be far too slow. A larger ligand breaks down only by the one or two routes that a rough search with the learned potential PET-MAD found easiest, and takes H in one order. That choice matters: for one Ru precursor, adding other cycles' carbon fragments cut the growth 7 to 600 times, and the precursor's own deposition thousands of times. The co-reactant by itself runs on all this cycle's steps, which depend on the precursor's ligands, so its own deposit, and whether growth counts as self-limited, can differ greatly between cycles on one face.", "rates": "Harmonic transition-state theory, on the adsorbates' own modes less a saddle's lowest, with those under 50 cm⁻¹ raised to that, and ideal gases with their full entropy. There's no tunnelling, and equivalent paths count once. Diffusion and a molecule's landing in its adsorbed state are assumed to have no barrier. An atom joins or leaves a solid, with no barrier, as a bare adatom. On a flat face a lone one usually lies well above the solid, so the last ligand may leave more easily at a real step or island. A metal atom can also do so with one of the face's O, as at a kink, and in a further run with one halogen. Either can give etching, which may or may not be real. Where DFT's layers of a compound film's own elements, or of Al or Zn, gather into islands, atoms also pass straight between those and the solids, which can speed etching as well as growth, though a step's values are a lone adatom's. Other atoms first have to leave theirs.", "simulation": "Our own mean-field rate equations, with 15 sites a nm² and nothing fitted to measurements, ran from the clean face for up to 100 cycles. Residues can go on building up for thousands, so even a growth that isn't marked as still changing may later fall, or stop. By-products never return, one with a metal, Si or B but no C or H leaves no faster than its vapour pressure in that functional allows (where it isn't also a reactant, and the calculated solids and 100 Pa of O2 can make it up; RPBE's is often many powers of ten above the others', and can give false etching), and the face keeps its structure. In a cycle, residues stay on top and block the face, and a solid that their chemical potentials favour is only noted. The precursor was also run by itself, on the steps that all its cycles on this face share, and once more with its metal's carbides, nitrides, oxides and phosphides free to grow and one atomic layer of the film within reach. Any carbon of its own can also become graphite, with no barrier, in a third such run, and in no other. In those three its own O, and its N except on a nitride, are crowded as its other fragments are. No other solid has a surface of its own, so the model can miss the growth of an oxide that ends a real window. The cycles ended sooner only where they repeated exactly, or were very slow to integrate. Any others are marked as still changing if their deposit varied by over 5% plus 0.005 atoms a nm² in the last 30, unless they swing. A swing's mean can depend on the time steps. The metal and each calculated compound of the film's two elements can grow, with no barrier to nucleation or to mixing, though a bare metal atom reaches a compound only through its pure solid, and one atomic layer of the earlier film can react in each cycle, or in the whole of a reactant's run by itself. Many windows rest on that depth. Bare foreign adatoms that are under 1e-20 a site name no solid, unless the face also holds islands of them, or bare carbon chains.", "crowding": "A fragment's binding weakens as in DFT's layers of it, or of one with the same two or more atoms other than H, and steeply beyond the densest, which a small cell can make too sharp for a large ligand. Any other, and NH3, is raised by the layer's spreading pressure times its van der Waals footprint, and if it's volatile by at most its binding. Any attraction in DFT's layers is left out, unless single atoms gather into islands. A gas with a calculated vapour pressure counts as volatile above 1e-4 Pa, a sharp switch that can itself start or stop the growth. Only this cycle's own layers lend their curves, so another cycle on this face may crowd the same fragment differently. A molecule that may lie on top of the layer takes almost no room, so one that evaporates slowly can pile up past a layer. A metal complex's saddle is raised as its reactants are, and any other by the mean of its two sides. There are no hydrogen bonds between unlike species, so NH3 and H2O are hindered too much. In 5678 of our rev-vdW-DF2 calculations of a fragment or a saddle in a layer of another, made after this rule was chosen, the mean rise was 0.52 eV, and 0.80 eV by this rule, whose mean error was 0.50 eV (77% of the rises' mean size). 40% of those layers were of O, CO, Cl or F, and 75% on pure metals. A full layer can jam, since a step's products need their whole size in it, which can give a false lack of growth. Growth can be very sensitive to those sizes: making one residue 7% smaller cut one cycle's a hundredfold, and giving fragments that differ only in H their own sizes, in place of one, moved some onsets by over 200 K, in several functionals alike. The model also assumes that H crowds only H, that bare metal atoms crowd only each other, that a co-reactant's own O, N, halogen, Si, B, Al or Zn species crowd only each other (but for O beside a halide or oxide precursor), and that all the rest crowd each other. In DFT's layers those groups do crowd each other. The assumption stands in for a real layer's defects and for reactions on top of it, so the groups' amounts can add up to more than a real face holds. One further run has a single group. Where a layer was calculated in two cells, and its lone fragment binds more strongly in the wider one than in the narrower, that gain is left out, as is any smaller repulsion."}, "checks_against_measurements": ["This model missed our pass mark against published processes (70% of each outcome right, and temperatures within 50 K, better than guessing their median and 75% in order). So did an earlier version, whose cases guided its changes. It ran at its own doses, on flat faces, and is fitted to no case, but wasn't built blind to any. Growth counted, self-limited or not, at any temperature that the paper tried, unless one foreign solid stayed favoured. The figures are rev-vdW-DF2's. Its new cases are too few for a pass. Of 6 processes that grew the metal, it grew it in 3, but all of those are just old cases with one more dose. In 6 that grew an oxide or a nitride, it grew no metal, but nothing else either. For 7 precursors, its temperatures of decomposition were a mean 219 K from the published ones (42% of the absolute temperature; +162 K with its sign), or 120 K (23%; +40 K) if their carbon can become graphite, against 85 K for guessing their median. Many of the published ones are only upper bounds, and one is disputed. On the old cases, which are no test of the changes, it grew the metal in 19 of the 24 that did (RPBE in 4, and rev-vdW-DF2 in 2 if every adsorbate crowds every other), and wrongly in 3 of the 11 that didn't. It was off by 78 K (16%; +58 K) in 18 lowest reported temperatures of growth, against 47 K for guessing, and by 267 K (50%; +255 K) in 8 of decomposition, or 126 K (24%; +37 K) with graphite, against 86 K. Temperatures outside 50 to 650 °C count as those ends, and without graphite 9 of the 15 precursors didn't decompose below 650 °C. Most of the processes that grew the metal burn the ligands of Ru, Rh or Ir, and none confirms the model's growth from a chloride, or of a silicide or an aluminide.", "The model also missed our pass mark on published processes for Co, Cu, Ni, Pt, W and four nitrides, with no silicide or aluminide among them. They were listed beforehand, but the model was then changed after runs on closely related cycles, and a few weren't calculated. In rev-vdW-DF2 it grew the metal in 13 of 15 that did (7 if every adsorbate crowds every other, and 4 in RPBE), though two of those were only a Cu precursor's own decomposition. The count stayed at 13 until more of nitrogen's steps were added, which made it 14, but that came after these results had been seen, so the gain is no test. It grew the metal in just 2 of 12 more that had been set aside as poorer tests. It grew a conducting nitride in 2 of 10 that did, and only from 450 °C. Of 28 that gave an oxide, another nitride or nothing, it wrongly grew the conductor in 11 (4 with that crowding), and nothing in 14. With O₂ or O₃ as the only co-reactant, all 12 processes of Co, Cu, Ni and W really gave oxides, but it gave the metal in 7. It was off by a mean 122 K (23% of the absolute temperature; +89 K with its sign) in 11 lowest reported temperatures of growth, most of all on the nitrides, against 79 K for guessing their median. In 11 temperatures of decomposition, many only bounds and none on Cu or Ni, it was off by 264 K (51%; +264 K), or 135 K (26%; +84 K) with graphite, against 66 K. Those figures count as 650 °C the 2 that didn't grow below that, and the 7 that didn't decompose (1 with graphite).", "Against the tabulated enthalpies of 26 whole reactions of 12 precursors (halides, carbonyls and RuO₄), for each molecule of precursor, the mean absolute error was 1.57 eV (47% of the mean size) in rev-vdW-DF2, 1.59 (47%) in r²SCAN+rVV10, 1.94 (57%) in optB88-vdW and 1.76 (52%) in RPBE. Every one was too far uphill in every method, so the methods' spread doesn't show this error. VASP repeated three of them in all but RPBE, and was a further 0.05 to 0.36 eV uphill (2% to 13% of the error). In rev-vdW-DF2, 93 differences between them of over 0.3 eV (5.1 on average) were 15% off, and 95% had the right sign. So rev-vdW-DF2 missed our pass mark (0.5 eV and 15%). For 3 that burn two precursors' ligands, the mean absolute error was 5.53 eV (8.9% of the mean size) in rev-vdW-DF2, 4.46 (7.1%) in r²SCAN+rVV10, 5.67 (9.1%) in optB88-vdW and 4.88 (7.8%) in RPBE. So rev-vdW-DF2 missed our pass mark (the same).", "Against 15 barriers of small molecules on Ru, Rh, Ir and NiAl, derived from measurements (three are those of functionals that match molecular beams, one of them RPBE), the mean absolute error was 0.41 eV (46% of the mean size) in rev-vdW-DF2, 0.50 (55%) in r²SCAN+rVV10, 0.35 (39%) in optB88-vdW and 0.16 (18%) in RPBE. On average rev-vdW-DF2 put the 7 from the gas 0.56 eV (77%) too low, the 5 splittings on the surface 0.29 eV (31%) too low and the 3 recombinations 0.28 eV (22%) too high. In rev-vdW-DF2, 29 differences between them of over 0.2 eV (0.87 on average) were 58% off, and 86% had the right sign. So rev-vdW-DF2 missed our pass mark (0.2 eV and 25%, with differences under 50% off and 85% right in sign). RPBE met it. Trends between faces are barely tested. No measured case had a halogen, a precursor or a large ligand, or was on Mo or a silicide.", "Against 9 binding energies of H, O and small molecules on Ru, Rh and Ir, derived from measurements, the mean absolute error was 0.33 eV (29% of the mean size) in rev-vdW-DF2, 0.49 (43%) in r²SCAN+rVV10, 0.33 (29%) in optB88-vdW and 0.29 (25%) in RPBE. In rev-vdW-DF2, all of them were too strong. RPBE's error is mostly that of NH₃ and two alkanes, which it binds too weakly or not at all. In rev-vdW-DF2, 7 differences between them of over 0.2 eV (0.61 on average) were 25% off, and 100% had the right sign. So rev-vdW-DF2 missed our pass mark (0.2 eV and 25%, with differences under 50% off and 85% right in sign). Trends between faces are barely tested. No measured case had a halogen, a precursor or a large ligand, or was on Mo or a compound."], "this_network": {"fragments": 36, "steps": {"with a saddle": 53}, "layers": 10}, "how_steps_are_given": "Each functional's list is the reaction energy and the barrier (electronic, in eV), and log10 of the rate constant per second at 200, 300 and 400 °C. All are for the bare face, and count from reactants that lie apart, so crowding changes them. A rate is the constant times each reactant's coverage, and a landing's is for one site at its dose's pressure. The bonds and the prefactor are rev-vdW-DF2's, and the prefactor goes with the electronic barrier at 300 °C. The lists of fastest steps rank only scissions, chosen transfers and desorption, and not additions or most other reverse steps, which may be faster.", "cycle": {"simulation": "rev-vdW-DF2's at 400 °C", "outcome": "the cycles deposit an excess of the co-reactant's metal, with solid C favoured; the co-reactant by itself, from the clean face, goes on depositing its own metal", "route": "A closed route for one unit of film, which doesn't run at any useful rate. It's pieced together from the commonest steps in any of that simulation's cycles, with a preference for taking up a co-reactant and for ordinary by-products.", "net": {"reaction": "2 Ni(CH2CHCH2)2(g) + 3 Al(CH3)3(g) → Ni2Al3(s) + 4 CH3CHCH2(g) + 13/4 C2H4(g) + 5/2 CH4(g)", "electronic energy, and free energy at 200, 300 and 400 °C with each gas at 1 bar, in eV": {"rev-vdW-DF2": [-4.8, -7.16, -7.67, -8.16], "r²SCAN+rVV10": [-4.65, -7.01, -7.52, -8.01], "optB88-vdW": [-4.5, -6.87, -7.38, -7.87], "RPBE": [-4.78, -7.15, -7.66, -8.15]}, "agreement": "The functionals agree on the sign at 300 °C, where they differ by up to 0.29 eV, or 4% of its mean size.", "by_other_methods": {"about": "Enthalpy at 298 K, partly from measurement. The gases and the solid's free atoms are in each method, in Gaussians, with rev-vdW-DF2's vibrations. The atoms condense by their elements' measured enthalpies of sublimation (CRC Handbook, 2000), and a compound forms from its elements in rev-vdW-DF2. It has no spin–orbit coupling, whose lowering of a heavy atom would put deposition further downhill. No rate or simulation uses it. Against the tabulated enthalpies of 12 reductions of gaseous halides and oxides by H₂, the mean absolute error was 0.46 eV (20% of the mean size) in ωB97M-V, 0.55 (23%) in ωB97M(2) and 0.35 (15%) in CCSD(T). So ωB97M-V missed our pass mark (0.5 eV and 15%). On the 26 reactions by which the slabs' methods were checked, the mean absolute error was 0.72 eV (21% of the mean size) in ωB97M-V, 0.85 (25%) in ωB97M(2) and 0.32 (9.4%) in CCSD(T). On the 3 that burn ligands, the mean absolute error was 1.68 eV (2.7% of the mean size) in ωB97M-V, 1.68 (2.7%) in ωB97M(2) and 0.32 (2.1%) in CCSD(T) (on the 1 that gave a value). No scored case had Rh or Ir. The double hybrid ωB97M(2) can break down on Ni and Co complexes: it gives 4.0 eV for Ni(CO)4 → Ni + 4 CO, over twice CCSD(T)'s 1.9. No scored case had Co.", "enthalpy_at_25_°C_eV": {"CCSD(T)": -4.34, "ωB97M-V": -5.58, "ωB97M(2)": -2.17}}}, "doses": [{"dose": "Ni(CH2CHCH2)2", "sum": "2 Ni(CH2CHCH2)2(g) + 21/4 Al(CH3)* + 5/4 CH* → Ni2Al3(s) + 9/4 Al(s) + 4 CH3CHCH2(g) + 13/4 C2H4(g)", "steps": [{"step": "Ni(CH2CHCH2)2(g) → Ni(CH2CHCH2)2*", "times": "2", "rev-vdW-DF2": [-3.34, 0.0, 3.8, 3.8, 3.8], "r²SCAN+rVV10": [-3.45, 0.0, 3.8, 3.8, 3.8], "optB88-vdW": [-3.48, 0.0, 3.8, 3.8, 3.8], "RPBE": [-2.15, 0.0, 3.8, 3.8, 3.8]}, {"step": "Ni(CH2CHCH2)2* → Ni(CH2CHCH2)* + CH2CHCH2*", "times": "2", "rev-vdW-DF2": [-0.89, 0.23, 10.1, 10.5, 10.8], "r²SCAN+rVV10": [-0.94, 0.25, 9.9, 10.4, 10.7], "optB88-vdW": [-0.88, 0.21, 10.3, 10.7, 11.0], "RPBE": [-0.97, 0.18, 10.6, 11.0, 11.2], "bonds_at_the_saddle": "Ni–C 2.78 Å", "log10_prefactor": 12.6}, {"step": "Ni(CH2CHCH2)* → Ni* + CH2CHCH2*", "times": "2", "rev-vdW-DF2": [0.06, 0.85, 3.9, 5.4, 6.5], "r²SCAN+rVV10": [0.36, 1.11, 1.1, 3.1, 4.6], "optB88-vdW": [-0.05, 0.74, 5.0, 6.4, 7.3], "RPBE": [0.15, 0.87, 3.6, 5.2, 6.4], "bonds_at_the_saddle": "Ni–C 3.35 Å", "log10_prefactor": 12.9}, {"step": "Al(CH3)* → Al* + CH3*", "times": "21/4", "rev-vdW-DF2": [-0.22, 0.72, 4.6, 5.9, 6.8], "r²SCAN+rVV10": [-0.18, 0.81, 3.6, 5.1, 6.1], "optB88-vdW": [-0.22, 0.76, 4.2, 5.5, 6.5], "RPBE": [-0.11, 0.93, 2.4, 4.0, 5.2], "bonds_at_the_saddle": "Al–C 2.46 Å", "log10_prefactor": 12.2}, {"step": "CH3* → CH2* + H*", "times": "21/4", "rev-vdW-DF2": [-0.02, 1.44, -1.7, 0.7, 2.4], "r²SCAN+rVV10": [0.0, 1.56, -2.9, -0.3, 1.5], "optB88-vdW": [-0.07, 1.49, -2.2, 0.3, 2.1], "RPBE": [0.02, 1.5, -2.4, 0.2, 1.9], "bonds_at_the_saddle": "C–H 1.63 Å", "log10_prefactor": 13.4}, {"step": "CH2CHCH2* + H* → CH3CHCH2*", "times": "4", "rev-vdW-DF2": [0.09, 1.11, 1.3, 3.4, 4.9], "r²SCAN+rVV10": [0.07, 1.14, 1.0, 3.2, 4.7], "optB88-vdW": [0.14, 1.17, 0.7, 2.9, 4.5], "RPBE": [-0.04, 1.09, 1.5, 3.6, 5.0], "bonds_at_the_saddle": "C–H 1.73 Å", "log10_prefactor": 13.2}, {"step": "CH3CHCH2* → CH3CHCH2(g)", "times": "4", "rev-vdW-DF2": [1.57, 1.57, 1.1, 4.0, 5.9], "r²SCAN+rVV10": [1.66, 1.66, 0.2, 3.2, 5.3], "optB88-vdW": [1.63, 1.63, 0.5, 3.4, 5.5], "RPBE": [0.94, 0.94, 7.9, 9.5, 10.7], "log10_prefactor": 17.8}, {"step": "CH* + H* → CH2*", "times": "5/4", "rev-vdW-DF2": [0.58, 1.8, -5.9, -2.6, -0.2], "r²SCAN+rVV10": [0.78, 1.95, -7.5, -3.9, -1.3], "optB88-vdW": [0.6, 1.87, -6.7, -3.2, -0.8], "RPBE": [0.43, 1.81, -6.0, -2.7, -0.3], "bonds_at_the_saddle": "C–H 1.60 Å", "log10_prefactor": 13.3}, {"step": "2 CH2* → C2H4*", "times": "13/4", "rev-vdW-DF2": [0.23, 1.93, -7.4, -3.8, -1.2], "r²SCAN+rVV10": [0.25, 2.03, -8.4, -4.6, -2.0], "optB88-vdW": [0.29, 1.98, -7.8, -4.1, -1.6], "RPBE": [0.29, 2.02, -8.2, -4.5, -1.8], "bonds_at_the_saddle": "C–C 2.36 Å", "log10_prefactor": 13.2}, {"step": "C2H4* → C2H4(g)", "times": "13/4", "rev-vdW-DF2": [1.66, 1.66, -0.6, 2.4, 4.4], "r²SCAN+rVV10": [1.77, 1.77, -1.8, 1.4, 3.6], "optB88-vdW": [1.71, 1.71, -1.1, 2.0, 4.1], "RPBE": [1.17, 1.17, 4.6, 6.7, 8.1], "log10_prefactor": 16.9}, {"step": "Ni* → Ni(s)", "times": "2", "reaction_energy_eV": {"rev-vdW-DF2": 0.06, "r²SCAN+rVV10": -0.2, "optB88-vdW": 0.13, "RPBE": 0.2}}, {"step": "2/3 Ni(s) + Al* → 1/3 Ni2Al3(s)", "times": "3", "reaction_energy_eV": {"rev-vdW-DF2": -0.96, "r²SCAN+rVV10": -1.05, "optB88-vdW": -0.91, "RPBE": -0.89}}, {"step": "Al* → Al(s)", "times": "9/4", "reaction_energy_eV": {"rev-vdW-DF2": 0.08, "r²SCAN+rVV10": 0.0, "optB88-vdW": 0.17, "RPBE": 0.1}}]}, {"dose": "Al(CH3)3", "sum": "9/4 Al(s) + 3 Al(CH3)3(g) → 21/4 Al(CH3)* + 5/2 CH4(g) + 5/4 CH*", "steps": [{"step": "Al(CH3)3(g) → Al(CH3)3*", "times": "3", "rev-vdW-DF2": [-1.17, 0.0, 5.0, 4.9, 4.9], "r²SCAN+rVV10": [-1.32, 0.0, 5.0, 4.9, 4.9], "optB88-vdW": [-1.18, 0.0, 5.0, 4.9, 4.9], "RPBE": [-0.38, 0.0, 3.7, 3.2, 2.9]}, {"step": "Al(CH3)3* → Al(CH3)2* + CH3*", "times": "3", "rev-vdW-DF2": [-0.58, 0.0, 12.8, 12.7, 12.7], "r²SCAN+rVV10": [-0.64, 0.02, 12.5, 12.5, 12.5], "optB88-vdW": [-0.58, 0.0, 12.8, 12.8, 12.8], "RPBE": [-0.65, 0.0, 12.9, 12.8, 12.8], "bonds_at_the_saddle": "Al–C 2.43 Å", "log10_prefactor": 12.7}, {"step": "Al(CH3)2* → Al(CH3)* + CH3*", "times": "3", "rev-vdW-DF2": [-0.64, 0.01, 12.8, 12.8, 12.8], "r²SCAN+rVV10": [-0.61, 0.06, 12.3, 12.4, 12.5], "optB88-vdW": [-0.7, 0.0, 12.9, 12.9, 12.9], "RPBE": [-0.75, 0.0, 12.8, 12.8, 12.9], "bonds_at_the_saddle": "Al–C 2.41 Å", "log10_prefactor": 12.9}, {"step": "CH3* → CH2* + H*", "times": "5/4", "values": "as above"}, {"step": "CH2* → CH* + H*", "times": "5/4", "rev-vdW-DF2": [-0.58, 1.22, 1.4, 3.5, 4.9], "r²SCAN+rVV10": [-0.78, 1.17, 2.0, 4.0, 5.4], "optB88-vdW": [-0.6, 1.27, 1.0, 3.1, 4.6], "RPBE": [-0.43, 1.39, -0.3, 2.1, 3.7], "bonds_at_the_saddle": "C–H 1.60 Å", "log10_prefactor": 14.3}, {"step": "Al(s) → Al*", "times": "9/4", "reaction_energy_eV": {"rev-vdW-DF2": -0.08, "r²SCAN+rVV10": 0.0, "optB88-vdW": -0.17, "RPBE": -0.1}}, {"step": "Al(CH3)* + H* → Al* + CH4*", "times": "5/2", "rev-vdW-DF2": [0.25, 1.81, -6.1, -2.7, -0.4], "r²SCAN+rVV10": [0.35, 1.92, -7.2, -3.7, -1.2], "optB88-vdW": [0.31, 1.93, -7.3, -3.8, -1.3], "RPBE": [0.19, 1.82, -6.2, -2.8, -0.4], "bonds_at_the_saddle": "Al–C 2.22 Å, C–H 1.50 Å", "log10_prefactor": 13.2}, {"step": "Al* + CH3* → Al(CH3)*", "times": "19/4", "rev-vdW-DF2": [0.22, 0.93, 2.7, 4.4, 5.6], "r²SCAN+rVV10": [0.18, 0.99, 2.1, 3.9, 5.2], "optB88-vdW": [0.22, 0.98, 2.2, 4.0, 5.2], "RPBE": [0.11, 1.04, 1.6, 3.5, 4.8], "bonds_at_the_saddle": "Al–C 2.46 Å", "log10_prefactor": 12.6}, {"step": "CH4* → CH4(g)", "times": "5/2", "rev-vdW-DF2": [0.13, 0.13, 11.2, 11.2, 11.2], "r²SCAN+rVV10": [0.14, 0.14, 11.1, 11.2, 11.2], "optB88-vdW": [0.16, 0.16, 10.8, 11.0, 11.0], "RPBE": [-0.05, 0.0, 13.0, 12.8, 12.6], "log10_prefactor": 12.4}]}]}, "competing_reactions": {"fastest_steps_of_each_reactant_and_ligand": {"Ni(CH2CHCH2)2*": [{"step": "Ni(CH2CHCH2)2* → Ni(CH2CHCH2)* + CH2CHCH2*", "values": "as above"}, {"step": "Ni(CH2CHCH2)2* → Ni(CH2CHCH2)(CH2CHCH)* + H*", "rev-vdW-DF2": [-0.69, 0.81, 5.9, 7.1, 7.9], "r²SCAN+rVV10": [-0.81, 0.82, 5.7, 7.0, 7.8], "optB88-vdW": [-0.68, 0.82, 5.7, 6.9, 7.8], "RPBE": [-0.67, 0.93, 4.5, 6.0, 7.0], "bonds_at_the_saddle": "C–H 1.60 Å", "log10_prefactor": 14.2}, {"step": "Ni(CH2CHCH2)2* + H* → Ni(CH2CHCH2)* + CH3CHCH2*", "rev-vdW-DF2": [-0.81, 1.33, -1.1, 1.3, 3.0], "r²SCAN+rVV10": [-0.86, 1.35, -1.3, 1.1, 2.9], "optB88-vdW": [-0.74, 1.42, -2.1, 0.5, 2.4], "RPBE": [-1.0, 1.34, -1.3, 1.2, 2.9], "bonds_at_the_saddle": "Ni–C 2.51 Å, C–H 1.50 Å", "log10_prefactor": 13.0}, {"step": "Ni(CH2CHCH2)2* → Ni(CH2CHCH2)2(g)", "rev-vdW-DF2": [3.34, 3.34, -18.1, -12.0, -7.8], "r²SCAN+rVV10": [3.45, 3.45, -19.3, -13.0, -8.7], "optB88-vdW": [3.48, 3.48, -19.7, -13.3, -8.9], "RPBE": [2.15, 2.15, -5.4, -1.6, 1.1], "log10_prefactor": 17.3}], "Al(CH3)3*": [{"step": "Al(CH3)3* → Al(CH3)2* + CH3*", "values": "as above"}, {"step": "Al(CH3)3* → Al(CH3)3(g)", "rev-vdW-DF2": [1.17, 1.17, 5.8, 7.8, 9.2], "r²SCAN+rVV10": [1.32, 1.32, 4.2, 6.5, 8.1], "optB88-vdW": [1.18, 1.18, 5.7, 7.8, 9.2], "RPBE": [0.38, 0.38, 13.0, 13.1, 13.1], "log10_prefactor": 18.1}], "CH2CHCH2*": [{"step": "CH2CHCH2* → CH2CHCH* + H*", "rev-vdW-DF2": [0.15, 1.32, 1.0, 3.2, 4.8], "r²SCAN+rVV10": [0.07, 1.4, 0.2, 2.6, 4.2], "optB88-vdW": [0.13, 1.33, 1.0, 3.2, 4.8], "RPBE": [0.14, 1.32, 1.0, 3.2, 4.8], "bonds_at_the_saddle": "C–H 1.60 Å", "log10_prefactor": 14.8}], "CH3*": [{"step": "CH3* → CH2* + H*", "values": "as above"}, {"step": "CH3* → CH3(g)", "rev-vdW-DF2": [2.63, 2.63, -11.2, -6.5, -3.3], "r²SCAN+rVV10": [2.53, 2.53, -10.2, -5.7, -2.6], "optB88-vdW": [2.64, 2.64, -11.3, -6.7, -3.4], "RPBE": [2.27, 2.27, -7.3, -3.3, -0.6], "log10_prefactor": 16.6}]}, "the_precursor_alone": {"about": "One dose and purge of the precursor on the clean face at 400 °C, in rev-vdW-DF2's simulation.", "gases_given_off_less_taken_up_per_nm2": {"H2(g)": 5.6, "Ni(CH2CHCH2)2(g)": -3.0, "C2H2(g)": 0.81, "CH3CHCH2(g)": 0.37}, "left_on_each_nm2": {"CHCHCH*": 4.2, "C*": 0.72, "CH2CCH*": 0.41, "Ni*": 0.34, "Al(CH2CHCH2)*": 0.32, "CH*": 0.084}, "one_of_its_routes": "Ni2Al3(s) + Ni(CH2CHCH2)2(g) → 3 NiAl(s) + 2 CHCHCH* + 2 H2(g)", "steps": [{"step": "Ni(CH2CHCH2)2(g) → Ni(CH2CHCH2)2*", "values": "as above"}, {"step": "Ni(CH2CHCH2)2* → Ni(CH2CHCH2)* + CH2CHCH2*", "values": "as above"}, {"step": "Ni(CH2CHCH2)* → Ni(CH2CHCH)* + H*", "rev-vdW-DF2": [0.05, 1.01, 3.4, 5.0, 6.1], "r²SCAN+rVV10": [0.13, 1.09, 2.7, 4.3, 5.6], "optB88-vdW": [-0.06, 1.03, 3.3, 4.9, 6.0], "RPBE": [0.15, 1.17, 1.7, 3.6, 4.9], "bonds_at_the_saddle": "C–H 1.66 Å", "log10_prefactor": 13.9}, {"step": "Ni(CH2CHCH)* → Ni* + CH2CHCH*", "rev-vdW-DF2": [0.16, 0.52, 7.4, 8.4, 9.0], "r²SCAN+rVV10": [0.29, 0.6, 6.5, 7.6, 8.4], "optB88-vdW": [0.13, 0.51, 7.5, 8.4, 9.1], "RPBE": [0.14, 0.53, 7.2, 8.2, 8.9], "bonds_at_the_saddle": "Ni–C 2.54 Å", "log10_prefactor": 12.9}, {"step": "CH2CHCH2* → CH2CHCH* + H*", "values": "as above"}, {"step": "CH2CHCH* → CHCHCH* + H*", "times": "2", "rev-vdW-DF2": [-0.25, 1.1, 3.0, 4.8, 6.1], "r²SCAN+rVV10": [-0.31, 1.26, 1.3, 3.4, 4.9], "optB88-vdW": [-0.31, 1.07, 3.4, 5.1, 6.3], "RPBE": [-0.08, 1.21, 1.9, 3.9, 5.3], "bonds_at_the_saddle": "C–H 1.71 Å", "log10_prefactor": 14.5}, {"step": "2 H* → H2*", "times": "2", "rev-vdW-DF2": [0.8, 1.05, 2.4, 4.2, 5.6], "r²SCAN+rVV10": [0.92, 1.19, 0.9, 3.0, 4.5], "optB88-vdW": [0.87, 1.13, 1.5, 3.5, 5.0], "RPBE": [0.73, 1.05, 2.3, 4.2, 5.6], "bonds_at_the_saddle": "H–H 0.92 Å", "log10_prefactor": 13.4}, {"step": "H2* → H2(g)", "times": "2", "rev-vdW-DF2": [0.05, 0.05, 11.5, 11.4, 11.3], "r²SCAN+rVV10": [0.05, 0.05, 11.5, 11.4, 11.3], "optB88-vdW": [0.06, 0.06, 11.3, 11.3, 11.2], "RPBE": [-0.01, 0.0, 12.1, 11.9, 11.8], "log10_prefactor": 11.8}, {"step": "Ni* → Ni(s)", "values": "as above"}, {"step": "Ni2Al3(s) → 2 NiAl(s) + Al*", "reaction_energy_eV": {"rev-vdW-DF2": 0.41, "r²SCAN+rVV10": 0.47, "optB88-vdW": 0.44, "RPBE": 0.33}}, {"step": "1/3 Ni(s) + Al* → 1/3 NiAl3(s)", "times": "3", "reaction_energy_eV": {"rev-vdW-DF2": -0.47, "r²SCAN+rVV10": -0.54, "optB88-vdW": -0.41, "RPBE": -0.43}}, {"step": "1/2 NiAl3(s) → 1/2 NiAl(s) + Al*", "times": "2", "reaction_energy_eV": {"rev-vdW-DF2": 0.09, "r²SCAN+rVV10": 0.14, "optB88-vdW": 0.04, "RPBE": 0.05}}]}, "by_thermodynamics": {"about": "Each reactant's most favourable overall reaction by itself or with the film, whatever its rate, among the calculated solids and this network's gases, by rev-vdW-DF2's free energy at 300 °C.", "Ni(CH2CHCH2)2": {"reaction": "Ni2Al3(s) + Ni(CH2CHCH2)2(g) → 3 NiAl(s) + 7/2 C(s) + 5/2 CH4(g)", "electronic energy, and free energy at 200, 300 and 400 °C with each gas at 1 bar, in eV": {"rev-vdW-DF2": [-4.69, -5.51, -5.67, -5.83], "r²SCAN+rVV10": [-4.87, -5.7, -5.86, -6.01], "optB88-vdW": [-4.6, -5.43, -5.59, -5.74], "RPBE": [-4.11, -4.94, -5.1, -5.25]}, "agreement": "The functionals agree on the sign at 300 °C, where they differ by up to 0.76 eV, or 14% of its mean size."}, "Al(CH3)3": {"reaction": "Al(CH3)3(g) → 1/4 Al4C3(s) + 9/4 CH4(g)", "electronic energy, and free energy at 200, 300 and 400 °C with each gas at 1 bar, in eV": {"rev-vdW-DF2": [-1.58, -1.92, -1.98, -2.05], "r²SCAN+rVV10": [-1.71, -2.04, -2.11, -2.17], "optB88-vdW": [-1.54, -1.87, -1.94, -2.01], "RPBE": [-1.28, -1.62, -1.69, -1.75]}, "agreement": "The functionals agree on the sign at 300 °C, where they differ by up to 0.42 eV, or 22% of its mean size."}}, "decomposition_in_the_gas": {"method": "Single points in Gaussian bases in our DFT code, on PBE0-D3(BJ) structures, for the single steps that a search with the learned potential OrbMol-v2 found likeliest. Saddles have transition-state theory's rates, and bonds that break without one a ceiling, from rejoining at every collision. The rates are for 10 Pa of the vapour in 100 Pa of N2, and are forward ones alone, so less is lost where the products rejoin. Surfaces, chains and routes of several steps aren't counted, and can be far faster. Against 5 measured rates of silanes' and aluminium alkyls' eliminations at high pressure, the rates were off by a mean factor of 18.1 in ωB97M-V, 19.8 in PBE0-D3(BJ) and 86.0 in r²SCAN-D4. As free-energy barriers, in ωB97M-V, 8 differences between them of over 0.2 eV (0.68 on average) were 29% off, and 100% had the right sign. So ωB97M-V missed our pass mark (tenfold, with differences under 50% off and 85% right in sign). No transition metal's rate was checked, nor the slowing at low pressure. These rates aren't in the simulation.", "Ni(CH2CHCH2)2": {"fastest_at_400_°C": "Ni(CH2CHCH2)2 → Ni + CH2CHCH2CH2CHCH2", "doubts": ["Some of these results are doubtful; see the notes after them."], "log10 of a ceiling on the calculated channels' forward rate per second at 200, 300 and 400 °C": {"ωB97M-V": [-9.1, -4.5, -1.2], "PBE0-D3(BJ)": [-11.0, -6.0, -2.5], "r²SCAN-D4": [-18.6, -11.8, -7.0], "ωB97M(2)": [-25.7, -17.7, -12.1], "CCSD(T)": [-18.4, -12.1, -7.7]}, "notes_on_the_results": {"doubts": ["The fastest channel, Ni(CH2CHCH2)2 → Ni + CH2CHCH2CH2CHCH2, needs a change of spin, so its real rate may be lower by many powers of ten.", "ωB97M-V's energy of Ni(CH2CHCH2)2 → Ni + CH2CHCH2CH2CHCH2 is 84 kJ/mol below CCSD(T)'s 334 (both electronic), so the main value is unsure.", "The energy of Ni(CH2CHCH2)2 → Ni + CH2CHCH2CH2CHCH2 by ωB97M(2) lies 66 kJ/mol outside the other functionals' 250 to 357 (all electronic). Either side may be wrong."]}}, "Al(CH3)3": {"fastest_at_400_°C": "Al(CH3)3 → Al(CH3)2 + CH3", "log10 of a ceiling on the calculated channels' forward rate per second at 200, 300 and 400 °C": {"ωB97M-V": [-21.6, -14.8, -9.9], "PBE0-D3(BJ)": [-18.9, -12.6, -8.1], "r²SCAN-D4": [-17.6, -11.4, -7.1], "ωB97M(2)": [-21.1, -14.3, -9.6], "CCSD(T)": [-20.3, -13.7, -9.0]}}}}, "simulated_growth": {"about": "Simulated every 25 °C. Growth is the metal's atoms a nm² in the last cycle, and counts from 0.15. It's unlimited, as in chemical vapour deposition, if it's over 30 or if a dose of the precursor by itself still deposits over a quarter as much after 200 to 1,900 s of it, on the shared steps, which lack any traps or routes that this cycle's add. That deposit may then still be changing, by tenfold or more. What one reactant deposits otherwise is named at about that share, and etching is a net loss of the metal. Such rates assume an endless supply of gas. Self-limited growth needn't be saturated, since the cycle may clear the residues that stop a reactant by itself. A window is where growth is self-limited, the metal's share of the deposit is within 9 at.% of the film's, the precursor doesn't go on depositing with its residues, and no foreign solid is named. One is named only if it's favoured at the end of every dose (in unlimited growth, of the precursor's), among the elements and the incomplete set of compounds, nearly all binary, that were calculated. The face also has to hold over one atom a nm² of each of its foreign elements, even if only in whole ligands, so a solid may be favoured within a window too. Of several, the one that gains most for each of its atoms is named, though another may be more stable. Where the cycles swing, and no solid passes that test in all of them, one that passes it in over half of them is named. All four functionals put every checked deposition from a halide, a carbonyl or RuO4 too far uphill, by about half of its enthalpy's mean size, so a lack of growth, or etching, may be false even where they agree.", "doubt": "Any metal from the precursor by itself grows at this compound face's rates, though it would soon cover the face, so such growth may be false. As the precursor lands, a ligand already lets go of much of its hold on the metal, so its binding includes that, and its first barriers aren't those of the whole molecule. Whether a search finds such a form is partly chance, and can make similar precursors' binding differ by over 2 eV. The precursor's carbon has no sink in the model's main runs, so any that stays shuts the face, and limits the growth by assumption. A lack of deposition by the precursor alone, or a window's upper end, is therefore no sign that it's stable. In the other limit, if its carbon can also become graphite with no barrier, which may be too easy, the precursor alone first goes on depositing at 375 °C in rev-vdW-DF2. Only bare C atoms and chains become graphite, so any other fragments can jam the face, and delay that by over 100 K. Near or below the simulated amounts of C*, DFT's layers rebuild the face or react, so their saturation is unsure, and a real face may go on reacting.", "rev-vdW-DF2": {"outcomes": {"50 °C": "no growth of Ni2Al3", "75 to 325 °C": "no growth of Ni2Al3, with solid C favoured", "350 °C": "no growth of Ni2Al3, with solid C favoured; the co-reactant by itself, from the clean face, goes on depositing its own metal", "375 to 475 °C": "the cycles deposit an excess of the co-reactant's metal, with solid C favoured; the co-reactant by itself, from the clean face, goes on depositing its own metal", "500 to 575 °C": "unlimited growth, off the film's composition, with solid C favoured; the co-reactant by itself, from the clean face, goes on depositing its own metal; the precursor by itself deposits more if its residues can form Ni3C (which is unstable to its elements at 300 °C, and so stands for an impure film)", "600 to 625 °C": "unlimited growth, off the film's composition, with solid C favoured; a dose converts or removes nearly all of the main solid within reach, so the amounts may depend on that assumed depth; the co-reactant by itself, from the clean face, goes on depositing its own metal; the precursor by itself deposits more if its residues can form Ni3C (which is unstable to its elements at 300 °C, and so stands for an impure film)", "650 °C": "unlimited growth, off the film's composition, with solid C favoured; the co-reactant by itself, from the clean face, goes on depositing its own metal; the precursor by itself deposits more if its residues can form Ni3C (which is unstable to its elements at 300 °C, and so stands for an impure film)"}, "°C": [100, 150, 200, 250, 300, 350, 400], "Ni in a cycle": [0.0068, 0, 0, 0, 0, 0.025, 0.011], "Al in a cycle": [0, 0, 0, 0, 0.026, 0.35, 3.7], "Ni from the precursor alone, with no sink for its carbon": [0, 0, 0, 0, 0, 0.0071, 0], "Ni from the precursor alone, if its residues can form solids, and its carbon graphite, with no barrier": [0, 0, 0, 0, 0, 0.019, 1.1], "atoms from Al(CH3)3 alone, in one dose after a long exposure of the clean face": [0, 0, 0, 0, 0.028, 0.37, 3.6], "still_changing_in_the_last_cycle": "275 to 350 °C", "earlier_cycles_that_did_grow_where_the_last_doesn't,_if_ten_or_more": {"75 °C": 10}, "C left in broken ligands by its first dose": [6.4, 7.3, 15, 15, 15, 15, 15], "at_350_°C_where_the_cycles_give_no_growth": {"left_on_each_nm2": {"Al*": 12, "C*": 7.0, "Al(CH3)*": 5.1, "CHCHCH*": 1.3}, "most_limiting_step": "None was confirmed. Making CHCHCH* → C2H2* + CH* ten times faster both ways raises the growth a few cycles later from 0.022 to 0.18, the most of 24 tried that pile up no residue, but that gain fades. Over the last 20 of 200 more cycles the mean growth is 0.0012 with that haste, and 0.0033 without. No other step was followed so long."}}, "r²SCAN+rVV10": {"outcomes": {"50 to 75 °C": "no growth of Ni2Al3", "100 to 175 °C": "no growth of Ni2Al3, with solid C favoured", "200 °C": "no growth of Ni2Al3, with solid C favoured; a dose converts or removes nearly all of the main solid within reach, so the amounts may depend on that assumed depth", "225 to 250 °C": "no growth of Ni2Al3, with solid C favoured", "275 to 300 °C": "no growth of Ni2Al3, with solid C favoured; the co-reactant by itself, from the clean face, goes on depositing its own metal", "325 to 525 °C": "the cycles deposit an excess of the co-reactant's metal, with solid C favoured; the co-reactant by itself, from the clean face, goes on depositing its own metal", "550 to 625 °C": "unlimited growth, off the film's composition, with solid C favoured; the co-reactant by itself, from the clean face, goes on depositing its own metal; the precursor by itself deposits more if its residues can form Ni3C (which is unstable to its elements at 300 °C, and so stands for an impure film)", "650 °C": "unlimited growth, off the film's composition, with solid C favoured; a dose converts or removes nearly all of the main solid within reach, so the amounts may depend on that assumed depth; the co-reactant by itself, from the clean face, goes on depositing its own metal; the precursor by itself deposits more if its residues can form Ni3C (which is unstable to its elements at 300 °C, and so stands for an impure film)"}, "°C": [100, 150, 200, 250, 300, 350, 400], "Ni in a cycle": [0, 0, 0.0066, 0, 0, 0, 0.0073], "Al in a cycle": [0, 0, 0.018, 0.045, 0.79, 8.5, 65], "Ni from the precursor alone, with no sink for its carbon": [0, 0.012, 0, 0, 0, 0, 0], "Ni from the precursor alone, if its residues can form solids, and its carbon graphite, with no barrier": [0, 0.012, 0, 0, 0, 0, 0.042], "atoms from Al(CH3)3 alone, in one dose after a long exposure of the clean face": [0, 0, 0, 0.041, 0.77, 8.7, 68], "still_changing_in_the_last_cycle": "200 to 225 °C", "C left in broken ligands by its first dose": [2.9, 6.5, 12, 15, 15, 14, 14], "at_300_°C_where_the_cycles_give_no_growth": {"left_on_each_nm2": {"Al(CH3)*": 7.0, "Al*": 6.3, "CHCHCH*": 2.7, "CH2CCH*": 2.0}, "most_limiting_step": "CH2CHCH* → C2H2* + CH2*, in the dose and purge of Al(CH3)3. Its barrier on the bare face is 1.10 eV. Made ten times faster both ways, it raises the growth a few cycles later from 0.00094 to 0.0014, the most of 3 tried that pile up no residue. Over the last 20 of 200 more cycles the mean growth is 0.0015 with that haste, and 0.0006 without."}}, "optB88-vdW": {"outcomes": {"50 °C": "no growth of Ni2Al3", "75 to 200 °C": "no growth of Ni2Al3, with solid C favoured", "225 °C": "no growth of Ni2Al3, with solid C favoured; a dose converts or removes nearly all of the main solid within reach, so the amounts may depend on that assumed depth", "250 to 325 °C": "no growth of Ni2Al3, with solid C favoured", "350 to 375 °C": "no growth of Ni2Al3, with solid C favoured; the co-reactant by itself, from the clean face, goes on depositing its own metal", "400 to 475 °C": "the cycles deposit an excess of the co-reactant's metal, with solid C favoured; the co-reactant by itself, from the clean face, goes on depositing its own metal", "500 to 550 °C": "the cycles deposit an excess of the co-reactant's metal, off the film's composition, with solid C favoured; the co-reactant by itself, from the clean face, goes on depositing its own metal", "575 to 600 °C": "unlimited growth, off the film's composition, with solid C favoured; the co-reactant by itself, from the clean face, goes on depositing its own metal; the precursor by itself deposits more if its residues can form Ni3C (which is unstable to its elements at 300 °C, and so stands for an impure film)", "625 to 650 °C": "unlimited growth, off the film's composition, with solid C favoured; a dose converts or removes nearly all of the main solid within reach, so the amounts may depend on that assumed depth; the co-reactant by itself, from the clean face, goes on depositing its own metal; the precursor by itself deposits more if its residues can form Ni3C (which is unstable to its elements at 300 °C, and so stands for an impure film)"}, "°C": [100, 150, 200, 250, 300, 350, 400], "Ni in a cycle": [0.0066, 0, 0, 0, 0, 0.099, 0], "Al in a cycle": [0, 0, 0.0057, 0, 0.0079, 0.37, 2.7], "Ni from the precursor alone, with no sink for its carbon": [0.024, 0, 0, 0, 0, 0, 0.015], "Ni from the precursor alone, if its residues can form solids, and its carbon graphite, with no barrier": [0.024, 0, 0, 0, 0, 0.015, 1.1], "atoms from Al(CH3)3 alone, in one dose after a long exposure of the clean face": [0, 0, 0, 0, 0.0093, 0.29, 2.8], "still_changing_in_the_last_cycle": "50, 125, 200, 275 and 325 to 375 °C", "earlier_cycles_that_did_grow_where_the_last_doesn't,_if_ten_or_more": {"350 °C": 74, "375 °C": 46}, "C left in broken ligands by its first dose": [6.4, 7.6, 15, 15, 15, 15, 15], "at_375_°C_where_the_cycles_give_no_growth": {"left_on_each_nm2": {"C*": 9.6, "Al*": 9.2, "Al(CH3)*": 5.9, "CHCHCH*": 0.13}, "most_limiting_step": "None was confirmed. Making CHCHCH* → C2H2* + CH* ten times faster both ways raises the growth a few cycles later from 0.0045 to 0.022, the most of 6 tried that pile up no residue, but that gain fades. Over the last 20 of 200 more cycles the mean growth is 0.00077 with that haste, and 0.00087 without. No other step was followed so long."}}, "RPBE": {"outcomes": {"50 to 100 °C": "no growth of Ni2Al3", "125 to 225 °C": "no growth of Ni2Al3, with solid C favoured", "250 °C": "self-limited growth, with solid C favoured", "275 °C": "no growth of Ni2Al3, with solid C favoured", "300 °C": "no growth of Ni2Al3, with solid C favoured; the co-reactant by itself, from the clean face, goes on depositing its own metal", "325 to 400 °C": "the cycles deposit an excess of the co-reactant's metal, with solid C favoured; the co-reactant by itself, from the clean face, goes on depositing its own metal", "425 to 500 °C": "the cycles deposit an excess of the co-reactant's metal, off the film's composition, with solid C favoured; the co-reactant by itself, from the clean face, goes on depositing its own metal", "525 to 550 °C": "unlimited growth, off the film's composition, with solid C favoured; the co-reactant by itself, from the clean face, goes on depositing its own metal", "575 °C": "unlimited growth, off the film's composition, with solid C favoured; a dose converts or removes nearly all of the main solid within reach, so the amounts may depend on that assumed depth; the co-reactant by itself, from the clean face, goes on depositing its own metal", "600 °C": "unlimited growth, off the film's composition, with solid C favoured; a dose converts or removes nearly all of the main solid within reach, so the amounts may depend on that assumed depth; the co-reactant by itself, from the clean face, goes on depositing its own metal; the precursor by itself deposits more if its residues can form Ni3C (which is unstable to its elements at 300 °C, and so stands for an impure film)", "625 °C": "unlimited growth, off the film's composition, with solid C favoured; the co-reactant by itself, from the clean face, goes on depositing its own metal; the precursor by itself deposits more if its residues can form Ni3C (which is unstable to its elements at 300 °C, and so stands for an impure film)", "650 °C": "unlimited growth, off the film's composition, with solid C favoured; the co-reactant by itself, from the clean face, goes on depositing its own metal"}, "°C": [100, 150, 200, 250, 300, 350, 400], "Ni in a cycle": [0, 0.031, 0.035, 0.27, 0.012, 0.035, 0.1], "Al in a cycle": [0, 0.019, 0.035, 0.3, 0.36, 3.2, 18], "Ni from the precursor alone, with no sink for its carbon": [0, 0.026, 0, 0, 0, 0, 0], "Ni from the precursor alone, if its residues can form solids, and its carbon graphite, with no barrier": [0, 0.026, 0, 0, 0, 0, 0.25], "atoms from Al(CH3)3 alone, in one dose after a long exposure of the clean face": [0, 0, 0, 0.0091, 0.32, 3.3, 19], "still_changing_in_the_last_cycle": "150 and 275 °C", "earlier_cycles_that_did_grow_where_the_last_doesn't,_if_ten_or_more": {"125 °C": 10, "275 °C": 57, "300 °C": 24}, "where_the_layer_swings_from_cycle_to_cycle_so_that_the_last_ones'_mean_is_given": "75 °C", "C left in broken ligands by its first dose": [3.7, 6.7, 7.8, 9.9, 10, 9.5, 5.8], "at_225_°C_where_the_cycles_give_no_growth": {"left_on_each_nm2": {"CHCHCH*": 3.4, "CH*": 0.23, "CH2*": 0.077, "Al(CH3)*": 0.076}, "most_limiting_step": "CH3* → CH3(g), in the dose and purge of Al(CH3)3. Its barrier on the bare face is 2.27 eV. Made ten times faster both ways, it raises the growth a few cycles later from 0.1 to 0.41, the most of 7 tried that pile up no residue. Over the last 20 of 200 more cycles the mean growth is 0.31 with that haste, and 0.11 without."}}, "rev-vdW-DF2, if every adsorbate crowds every other": {"50 to 75 °C": "no growth of Ni2Al3", "100 to 350 °C": "no growth of Ni2Al3, with solid C favoured", "375 to 450 °C": "unlimited growth, off the film's composition, with solid C favoured; the co-reactant by itself, from the clean face, goes on depositing its own metal", "475 to 500 °C": "unlimited growth, off the film's composition, with solid C favoured; a dose converts or removes nearly all of the main solid within reach, so the amounts may depend on that assumed depth; the co-reactant by itself, from the clean face, goes on depositing its own metal", "525 to 625 °C": "unlimited growth, off the film's composition, with solid C favoured; the co-reactant by itself, from the clean face, goes on depositing its own metal", "650 °C": "unlimited growth, off the film's composition, with solid C favoured; the co-reactant by itself, from the clean face, goes on depositing its own metal; the precursor by itself deposits more if its residues can form Ni3C (which is unstable to its elements at 300 °C, and so stands for an impure film)"}}, "one_simulated_cycle": {"about": "Cycle 82 of rev-vdW-DF2's simulation at 400 °C, on each nm². Only the largest amounts are given.", "doses": [{"dose": "Ni(CH2CHCH2)2", "gases_given_off_less_taken_up": {"Al(CH3)3(g)": 0.19, "CH3(g)": 0.1, "H2(g)": 0.012, "Ni(CH2CHCH2)2(g)": -0.011, "C2H2(g)": 0.01}, "left_after_its_purge": {"Al*": 12, "C*": 9.7, "Al(CH3)*": 3.8, "C2*": 0.06}, "change_in_solids": {"Al(s)": 0.45}}, {"dose": "Al(CH3)3", "gases_given_off_less_taken_up": {"CH3(g)": 11, "Al(CH3)3(g)": -3.9, "H2(g)": 0.026, "C2H2(g)": 0.021, "Al(CH2CHCH2)(CH3)2(g)": 0.0075}, "left_after_its_purge": {"Al*": 12, "C*": 9.7, "Al(CH3)*": 4.5, "C2*": 0.063}, "change_in_solids": {"Al(s)": 3.2}}]}, "simulated_window_up_to_400_°C": {"rev-vdW-DF2": "none", "r²SCAN+rVV10": "none", "optB88-vdW": "none", "RPBE": "none", "agreement": "No functional has one.", "rev-vdW-DF2, if every adsorbate crowds every other": "none", "self-limited growth, without the window's other conditions": {"rev-vdW-DF2": "none", "r²SCAN+rVV10": "none", "optB88-vdW": "none", "RPBE": "250 °C"}}}